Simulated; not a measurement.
{"formula": "BaCu3", "space_group": "R-3m", "property": "electric field gradients and quadrupole couplings", "method": {"name": "r²SCAN", "program": "dft", "known_error": "In our tests on 74 crystals, 83 quadrupole couplings of various elements lay typically 10% from the measured ones, and within 25% four times in five, though small ones can be far off."}, "notes": ["The gradients are for atoms at rest. Vzz is the tensor's principal value of largest size. A coupling is the size of eQVzz/h, for the isotope's tabulated quadrupole moment Q (Stone, IAEA, INDC(NDS)-0833, 2021). A site's number counts its element's sites in the structure's order."], "caution": "Some of these results are doubtful; see the notes after them.", "structure": {"cell": {"a": 4.234, "c": 16.499}, "sites": [["Ba", "3a", 0, 0, 0], ["Cu", "3b", 0, 0, 0.5], ["Cu", "6c", 0, 0, 0.1867]], "relaxed_in": "r²SCAN", "starting_structure": "a calculated one from the Alexandria database"}, "values": {"sites": {"Ba": {"Vzz_1e21_V_per_m2": -14.9, "asymmetry": 0.0, "isotope": "137Ba", "quadrupole_coupling_size_MHz": 85.0, "highest_NQR_line_MHz": 42.5}, "Cu1": {"Vzz_1e21_V_per_m2": 5.26, "asymmetry": 0.0, "Vzz_axis": "along c", "isotope": "63Cu", "quadrupole_coupling_size_MHz": 28.0, "highest_NQR_line_MHz": 14.0}, "Cu2": {"Vzz_1e21_V_per_m2": 6.31, "asymmetry": 0.0, "Vzz_axis": "along c", "isotope": "63Cu", "quadrupole_coupling_size_MHz": 33.6, "highest_NQR_line_MHz": 16.8}}}, "ground_state": {"method": "r²SCAN", "program": "dft", "energy_above_hull_meV_per_atom": 0, "magnetic_order": "none"}, "notes_on_the_results": {"notes": ["By Löwdin's projections, Cu1's d orbitals hold 9.80 electrons, and dxy + dx²−y² − (dxz + dyz)/2 − dz² is −0.03, with z along the axis of Vzz; Cu2's d orbitals hold 9.78 electrons, and dxy + dx²−y² − (dxz + dyz)/2 − dz² is −0.02, with z along the axis of Vzz. These counts move charge from anions to cations, so they compare only between sites with like neighbours, and to about 0.03 electron. A positive imbalance makes Vzz more positive, but uneven p orbitals, which aren't counted, often outweigh it.", "At Ba, a coarser mesh of k-points may change the gradient by up to a quarter, or by 0.04 × 10²¹ V/m² where it is small."]}, "run_times": {"this_property": ["r²SCAN single point with electric field gradients, 2 runs (4 atoms): 12 s (5,324 k-points) and 22 s (12,544 k-points) on 16 vCPUs (AMD EPYC).", "r²SCAN single point (4 atoms, 2,560 k-points): 30 s on 4 vCPUs (AMD EPYC).", "Together these used 11 vCPU-minutes."]}}